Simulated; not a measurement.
{"property": "formation energy and charge levels of a defect in a 2D semiconductor or insulator", "host": "monolayer PdSe₂ (pentagonal)", "formula": "PdSe2", "defect": "vanadium (V) on a site of Pd", "symbol": "V_Pd", "series": ["Atoms on a site of Pd, in monolayer PdSe₂, with what is put in changing", "Monolayers with V on the site of a cation, with the host changing"], "method": "Plane-wave PAW DFT in our DFT code, on a free-standing monolayer that repeats only in its plane, with no symmetry and no vibrations. r²SCAN+rVV10 made 98 rough relaxations in a cell of 48 sites at one k-point, from different sites, remade bonds, random moves and net spins, and from the lowest neutral shapes among 120 relaxations in a learned potential. The search had no starts from the learned potential PET-MAD. In 3,051 other cases its starts gave a neutral form over 0.1 eV (4% of a typical gap) below the other first starts' in 1.0%, and such a form of another defect in 2.4%. That test covered only neutral states. r²SCAN+rVV10 relaxed the lowest few at each charge in the main cell of 72 sites at Γ, and HSE06, which has no dispersion here, relaxed the lowest few of those, and each charge's shape at the next. r²SCAN+rVV10 also tried HSE06's lowest. rev-vdW-DF2 relaxed only r²SCAN+rVV10's lowest, or failing that HSE06's. Each of these three functionals has its own lattice, which is held. Forces were brought under 0.025 eV/Å. The charges from −2 to +2 were tried. The screened hybrid is a single point on HSE06's structure. It is r²SCAN with a share of exact exchange that follows the sheet's calculated screening, from 7% at short range to 100% at long range. Spin–orbit coupling is only in the values that name it, which are single points with any moment along the normal. Each listed charge's lowest state in the main cell was tested by our DFT code's search for lower electronic states. A charged cell is corrected to a lone defect by our own form of the dielectric-slab correction (after Komsa and others, Phys. Rev. X 4, 031044), with r²SCAN+rVV10's static polarisabilities and the far atoms' potentials.", "lab_check_and_known_error": "This kind missed its lab check for levels, sites and ionisation energies, and passed it for the type of doping. The levels were measured by tunnelling in Mo and W dichalcogenides on substrates, while these sheets are free, and are themselves uncertain by 0.1 to 0.35 eV. With spin–orbit shifts added, HSE06's one-electron levels missed 21 measured depths by 0.30 eV on average (14% of the gap, against a mark of 10%), mostly by being shallower, and ordered 87% of clearly different pairs rightly. Its charge transition levels missed 12 by 0.29 eV (15%), the screened hybrid's by 0.27 (14%), and both ordered only 55% rightly. HSE06 had the measured type of doping in 24 of 26 cases, and the site, shape or spin in 10 of 14, some of them measured on thicker crystals, and two hosts' ionisation energies missed by 3% on average. Before doubtful measurements were set aside those were 25 of 29, 10 of 15 and, for three hosts, 6%. No formation energy was checked against a measurement. In r²SCAN+rVV10, and mostly in Mo and W dichalcogenides, a cell about twice as large moved formation energies and levels by 0.02 eV on average (under 1% of the mean energy or gap), though a shallow carrier's can move by 0.2. In that functional VASP repeated 49 formation energies to 0.02 eV on average (0.7% of their mean size), and 99 levels to under 0.01 eV (0.3% of the gap). In 59 cases from across this kind, a search with three times the starts found an HSE06 state that was over 0.1 eV lower (4% of a typical gap) at 10 of 195 charges, by up to 0.85 eV, though at none in a Mo or W dichalcogenide.", "definitions": "A defect counts as named while its guests stay near their sites and no other atom leaves its own by most of a bond. Other defects of the same atoms, such as swaps, weren't searched in full. Charge transition levels are thermodynamic, between the lowest shapes and spins found at each charge, and include the weakly screened energy of charging a sheet in vacuum. Of the band gaps, only the screened hybrid's and G₀W₀'s have that energy too, so a level just beyond another method's edge (a negative depth) can be inside a free sheet's gap. The screened hybrid's depths can be a few tenths of an eV too large, as its gap is mostly wider than G₀W₀'s and lacks spin–orbit coupling. A substrate or a dielectric would narrow the gap, and make donors and acceptors shallower. A carrier spreads over the cell if its mean weight on the outer half of the atoms is over 60% of that on all. A charge that is only such a carrier isn't counted, and a method that doesn't hold a charge has no value for its levels. A defect that is positive at mid-gap acts as a donor, and one that is negative as an acceptor, while a neutral one may still be a deep trap. There two charges are given where a level lies within 0.1 eV, and a neutral defect's spread carrier counts as given up. The screening length is 2π times the in-plane polarisability. One-electron levels are Kohn–Sham eigenvalues above that method's valence band, aligned by the far atoms with no charge correction. They're among the ten bands on either side of the last filled one, less those that spread over the cell. Without spin or spin–orbit coupling each holds two electrons. HSE06's solid reservoirs have r²SCAN+rVV10's cells, which are scaled to its own minimum unless they hold layers, chains or molecules. In a limit that is rich in one of the host's elements, the monolayer sets the other's, and no further compound is considered. A method in which the monolayer is unstable against its elements has no such limits. Heights count from the bent sheet, and nearest atoms are in Å from the defect's middle, with z along the normal. Moments are Hirshfeld's. A small v is a vacancy.", "notes": ["HSE06 suits metals poorly, so its formation energies that rest on metallic Pd are less sure, though the levels don't rest on that. In HSE06, r²SCAN+rVV10 and rev-vdW-DF2 that metal has a cohesion of about 3.0, 4.4 and 4.0 eV an atom.", "HSE06 suits metals poorly, so its formation energies that rest on metallic vanadium are less sure, though the levels don't rest on that. In HSE06, r²SCAN+rVV10 and rev-vdW-DF2 that metal has a cohesion of about 3.5, 4.9 and 5.6 eV an atom.", "V_Pd(-1) has another spin within 0.05 eV in HSE06, so its spin is undecided.", "V_Pd(-1) bends or strains the whole cell, so its energy depends on the cell's size.", "At the charge +2, HSE06 didn't hold a further hole at the defect.", "At the charge -2, HSE06 didn't hold a further electron at the defect."], "host_values": {"lattice_constants_Å": {"HSE06": [5.681, 5.846], "r²SCAN+rVV10": [5.642, 5.846], "rev-vdW-DF2": [5.678, 5.882]}, "bonds_in_HSE06_Å": {"Se–Se": [2.37], "Pd–Se": [2.43, 2.44]}, "band_gap_eV": {"HSE06": 2.21, "screened hybrid": 2.8, "r²SCAN+rVV10": 1.61, "rev-vdW-DF2": 1.39, "r²SCAN+rVV10 with spin–orbit coupling": 1.6, "G₀W₀ from r²SCAN, on HSE06's structure": 2.54}, "valence_band_from_the_vacuum_eV": {"HSE06": -5.97, "screened hybrid": -6.3, "r²SCAN+rVV10": -5.61, "rev-vdW-DF2": -5.6, "r²SCAN+rVV10 with spin–orbit coupling": -5.61}, "static_screening_length_in_r²SCAN+rVV10_Å": 28.5, "formation_energy_eV_per_formula_unit": {"HSE06": -1.3, "r²SCAN+rVV10": -0.51, "rev-vdW-DF2": -0.38}}, "formation_energy_when_neutral_eV": {"from non-magnetic bcc V and fcc Pd": {"HSE06": -0.28, "r²SCAN+rVV10": 0.22, "rev-vdW-DF2": 1.0}, "on the two limits": "They are lower bounds, since a guest's own compounds with the host's elements may form first, which can raise them by several eV.", "Se-rich, with V from non-magnetic bcc V": {"HSE06": -1.58, "r²SCAN+rVV10": -0.29, "rev-vdW-DF2": 0.62}, "Pd-rich, with V from non-magnetic bcc V": {"HSE06": -0.28, "r²SCAN+rVV10": 0.22, "rev-vdW-DF2": 1.0}}, "charge_with_the_Fermi_level_at_mid_gap": {"HSE06": "0", "screened hybrid": "0", "r²SCAN+rVV10": "0", "rev-vdW-DF2": "0"}, "charges_stable_within_the_gap": {"HSE06": [0], "screened hybrid": [1, 0, -1]}, "charge_transition_levels": [{"transition": "(+1/0)", "from_the_vacuum_eV": {"HSE06": -6.01, "screened hybrid": -5.89, "r²SCAN+rVV10": -5.64, "rev-vdW-DF2": -5.49, "r²SCAN+rVV10 with spin–orbit coupling": -5.64}, "above_the_valence_band_eV": {"HSE06": -0.04, "screened hybrid": 0.41, "r²SCAN+rVV10": -0.03, "rev-vdW-DF2": 0.11, "r²SCAN+rVV10 with spin–orbit coupling": -0.03}, "below_the_conduction_band_eV": {"HSE06": 2.25, "screened hybrid": 2.39, "r²SCAN+rVV10": 1.64, "rev-vdW-DF2": 1.28, "r²SCAN+rVV10 with spin–orbit coupling": 1.64}}, {"transition": "(0/-1)", "from_the_vacuum_eV": {"HSE06": -3.55, "screened hybrid": -3.82, "r²SCAN+rVV10": -4.04, "rev-vdW-DF2": -4.43, "r²SCAN+rVV10 with spin–orbit coupling": -4.05}, "above_the_valence_band_eV": {"HSE06": 2.43, "screened hybrid": 2.48, "r²SCAN+rVV10": 1.57, "rev-vdW-DF2": 1.17, "r²SCAN+rVV10 with spin–orbit coupling": 1.56}, "below_the_conduction_band_eV": {"HSE06": -0.21, "screened hybrid": 0.32, "r²SCAN+rVV10": 0.04, "rev-vdW-DF2": 0.22, "r²SCAN+rVV10 with spin–orbit coupling": 0.05}}], "agreement_of_the_methods": "HSE06, r²SCAN+rVV10 and rev-vdW-DF2 disagree on the sign of the formation energy from the elements, and span 1.28 eV, or 128% of the largest. HSE06, screened hybrid, r²SCAN+rVV10 and rev-vdW-DF2 agree on its charge at mid-gap. From the vacuum, the 4 functionals' (+1/0) levels span 0.52 eV, or 24% of HSE06's gap. From the vacuum, the 4 functionals' (0/-1) levels span 0.88 eV, or 40% of HSE06's gap.", "states": [{"charge": 1, "method": "HSE06", "net_spin_μB": 2, "structure": "One V lies 0.44 Å along the normal and 0.45 Å sideways from a site of Pd, with 5 Se at 2.49, 2.52 (×2), 2.60 and 2.85 Å. The sheet bends by 0.3 Å across the cell.", "largest_moments_μB": ["V 2.19", "Se -0.07", "Se -0.05"], "Bader_charges_e": ["V +1.37"], "one_electron_levels_in_the_gap_eV": {"HSE06": ["1.32: up, empty, 52% on V, 36% on Se, 12% on Pd", "1.37: up, empty, 67% on V, 25% on Se, 8% on Pd", "2.04: up, empty, 56% on Se, 38% on Pd, 5% on V", "2.12: up, empty, 57% on Se, 40% on Pd", "1.80: down, empty, 55% on Se, 28% on Pd, 17% on V", "1.99: down, empty, 55% on Se, 33% on Pd, 13% on V", "2.07: down, empty, 58% on Se, 38% on Pd"], "r²SCAN+rVV10 with spin–orbit coupling": ["0.63: empty", "0.76: empty", "1.19: empty", "1.33: empty", "1.45 (×2): empty", "1.52: empty"]}, "charge_correction_eV": 0.68, "nearest_atoms": ["V 0.00 0.00 0.21", "Se -0.94 2.30 0.44", "Se -2.50 -0.58 0.63", "Se 1.84 0.88 -1.26", "Se 0.15 -2.15 -1.08", "Se 2.79 -0.51 0.42", "Se -3.85 0.82 -0.73", "Se -0.99 -3.47 0.54", "Pd 2.36 -2.82 -0.27"]}, {"charge": 0, "method": "HSE06", "net_spin_μB": 3, "structure": "One V lies on a site of Pd, with 4 Se at 2.56 (×2) and 2.58 (×2) Å. The sheet bends by 0.3 Å across the cell.", "largest_moments_μB": ["V 2.74"], "Bader_charges_e": ["V +1.26"], "one_electron_levels_in_the_gap_eV": {"HSE06": ["2.16: down, empty, 60% on Se, 35% on Pd, 5% on V"], "r²SCAN+rVV10 with spin–orbit coupling": ["0.05: filled", "0.13: filled", "1.30: empty", "1.50: empty"]}, "nearest_atoms": ["V 0.00 0.00 -0.01", "Se -0.58 2.32 0.92", "Se 0.58 -2.32 -0.92", "Se -2.25 -0.76 1.02", "Se 2.25 0.76 -1.03", "Se 3.40 -0.68 0.48", "Se -3.40 0.68 -0.48", "Se 0.57 3.63 -0.69", "Se -0.57 -3.63 0.69"], "next_states_found": [{"higher_by_eV": {"HSE06": 0.95}, "net_spin_μB": 1, "structure": "One V lies 0.26 Å along the normal and 0.74 Å sideways from a site of Pd, with 5 Se at 2.39, 2.49, 2.60, 2.65 and 2.79 Å. Of the host's atoms, these have drawn apart: Se–Se from 2.37 to 3.09 Å. The sheet bends by 0.4 Å across the cell. Its moments are opposed (a broken-symmetry state), so this isn't a true gap between multiplets."}]}, {"charge": -1, "method": "HSE06", "net_spin_μB": 2, "structure": "One Se lies 1.01 Å outwards and 0.52 Å sideways from a site of Se, with 1 V at 2.32 Å and 1 Pd at 2.46 Å. From it, that site's other neighbours are 1 Se at 3.50 Å. One V lies 0.05 Å along the normal and 0.80 Å sideways from a site of Pd, with 5 Se at 2.32, 2.55, 2.63, 2.77 and 2.85 Å. Those two sites are 2.44 Å apart. The sheet bends by 0.5 Å across the cell.", "largest_moments_μB": ["V 2.24", "Se -0.29", "Se -0.08"], "Bader_charges_e": ["Se -0.55", "V +1.33"], "one_electron_levels_in_the_gap_eV": {"HSE06": ["0.00: up, filled, 68% on Se, 25% on Pd, 7% on V", "0.17: up, filled, 62% on Se, 19% on Pd, 19% on V", "0.29: up, filled, 57% on Se, 28% on V, 16% on Pd", "0.52: up, filled, 58% on Se, 27% on V, 15% on Pd", "0.04: down, filled, 73% on Se, 26% on Pd", "0.36: down, filled, 78% on Se, 17% on Pd"], "r²SCAN+rVV10 with spin–orbit coupling": ["0.25: filled", "0.30: filled", "0.53: filled", "0.80: filled"]}, "charge_correction_eV": 0.71, "nearest_atoms": ["Se -0.54 -0.55 2.06", "V 0.54 0.55 0.32", "Se 3.21 1.25 -0.41", "Se -1.80 1.26 -0.66", "Pd -1.33 -2.50 0.80", "Se 1.72 -1.81 -0.52", "Se 0.48 2.91 1.28", "Se -3.41 -1.69 -0.19", "Se 0.93 -3.25 1.17", "Pd -4.12 0.57 0.13", "Se 4.68 -0.20 0.75", "Se 1.81 4.10 -0.30", "Pd -1.53 3.57 0.10"], "next_states_found": [{"higher_by_eV": {"HSE06": 0.03}, "net_spin_μB": 2, "structure": "One V lies on a site of Pd, with 4 Se at 2.53 (×2) and 2.55 (×2) Å. The sheet bends by 0.3 Å across the cell."}, {"higher_by_eV": {"HSE06": 0.04}, "net_spin_μB": 4, "structure": "One V lies on a site of Pd, with 4 Se at 2.53 Å. The sheet bends by 0.2 Å across the cell."}]}], "lowest_neutral_shapes_of_the_search": [{"method": "r²SCAN+rVV10, roughly, in the small cell", "above_the_lowest_eV": 0.0, "net_spin_μB": 3, "structure": "One V lies on a site of Pd, with 4 Se at 2.55 (×2) and 2.57 (×2) Å. The sheet bends by 0.3 Å across the cell."}, {"method": "r²SCAN+rVV10, roughly, in the small cell", "above_the_lowest_eV": 0.3, "net_spin_μB": 1, "structure": "One Se lies 1.01 Å outwards and 0.44 Å sideways from a site of Se, with 1 V at 2.26 Å and 1 Pd at 2.48 Å. From it, that site's other neighbours are 1 Se at 3.48 Å. One V lies 0.91 Å sideways from a site of Pd, with 5 Se at 2.26, 2.49, 2.52, 2.63 and 2.90 Å and 1 Pd at 3.46 Å. Those two sites are 2.45 Å apart. The sheet bends by 0.4 Å across the cell."}, {"method": "r²SCAN+rVV10, roughly, in the small cell", "above_the_lowest_eV": 1.47, "net_spin_μB": 5, "structure": "One V lies 0.40 Å sideways from a site of Pd, with 5 Se at 2.52, 2.55, 2.60, 2.65 and 2.91 Å. The sheet bends by 0.4 Å across the cell."}], "run_times": ["r²SCAN+rVV10 single point in our DFT code (48 atoms): 26 s on 4 vCPUs (AMD EPYC).", "r²SCAN+rVV10 rough relaxations of the search, up to eight in turn, in our DFT code, 24 runs (48 atoms): 214 to 5,046 s each on 4 vCPUs (AMD EPYC 9755).", "relaxations with a learned potential, and not DFT (48 atoms): 3 s on one shared H100.", "r²SCAN+rVV10 single point in our DFT code, 5 runs (72 atoms): 30 to 209 s each on 16 vCPUs (AMD EPYC, AMD EPYC 9755).", "r²SCAN+rVV10 relaxation in our DFT code, 13 runs (72 atoms): 198 to 763 s each on 16 vCPUs (AMD EPYC 9755).", "HSE06 single point in our DFT code (72 atoms): 16 s on one H200.", "HSE06 relaxation in our DFT code, 10 runs (72 atoms): 16 to 28 s each on one H100.", "HSE06 search for a lower electronic state in our DFT code, 4 runs (72 atoms): 39 to 63 s each on one H100.", "r²SCAN+rVV10 search for a lower electronic state in our DFT code, 3 runs (72 atoms): 389 to 613 s each on 16 vCPUs (AMD EPYC 9755).", "screened hybrid single point in our DFT code (72 atoms): 26 s on one H200.", "screened hybrid single point with a search for a lower electronic state in our DFT code, 3 runs (72 atoms): 81 to 118 s each on one H100.", "rev-vdW-DF2 single point in our DFT code (72 atoms): 23 s on 16 vCPUs (AMD EPYC).", "rev-vdW-DF2 relaxation with a search for a lower electronic state in our DFT code, 3 runs (72 atoms): 189 to 435 s each on 16 vCPUs (AMD EPYC 9755, Intel Xeon 6975P-C).", "r²SCAN+rVV10 spin–orbit single point in our DFT code (72 atoms): 11 s on one H200.", "r²SCAN+rVV10 spin–orbit single point with a search for a lower electronic state in our DFT code, 3 runs (72 atoms): 35 to 48 s each on one H100."]}